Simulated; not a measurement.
{"material": "In(101) on TaN-ended TaN(10−11) (tungsten carbide structure)", "family": "metal films on conducting carbides and nitrides", "design": {"metal": "In(101)", "substrate": "theta-TaN(10-11):TaN"}, "interface": "In(101) on TaN-ended TaN(10−11) (tungsten carbide structure)", "metal_structure": "body-centred tetragonal", "model": "A clean film on a clean face, at 0 K. It is strained to a common cell with at least six of its atoms to a layer, and never to a smaller one or a multiple of that, even where the two lattices match, so it usually meets the face at many different sites. The work of adhesion is the work to part them, or twice the metal's surface energy if that is less. The contact angle follows from it by the Young–Dupré equation.", "method": "r²SCAN+rVV10 with PAW at 450 eV, in the DFT code. The learned potential PET-MAD searched for the face's reconstruction and the film's placing, and DFT relaxed the lowest that it found, with the ceramic's lower half held and the film's outer layers rigid. There is no dipole correction. Each material's crystal and surface energy, and an insulator's band edges, were calculated once beforehand, and aren't among this design's timed runs.", "check_against_measurements": {"summary": "The work of adhesion was compared with published wetting, mostly read at second hand (Samsonov 1980, Xiao 1996, Nicholas 1998, Frage 2002, and others). Nearly all is of liquid drops, whose works were divided by 0.78, the median ratio of the liquids' measured tensions to the calculated surface energies. Only six pairs on these crystals were scored, too few for a verdict. Changes between Ag, Cu, Co and Ni on TiN were 0.89 J/m² off, against 1.68 for predicting none. The one change of substrate was 2.7 J/m² off, against a single doubtful angle for Co on ZrN, so the least change is supported only for a change of metal. On TiN and TiC, Ag, Cu, Co and Sn came out 0.5 to 1.2 J/m² too high. Pairs that reacted in the laboratory or were disputed were left out, though some are allowed here, such as Co on TiC. The angle was not scored, and the height is unchecked. Those six are all on the rock salt structure. Two that were found later, Cu on Mo₂C and Ag on Ti₂SnC, were missed by 0.1 and 0.2 J/m². The second was calculated to wet fully, so its value is just twice silver's surface energy. The other structures are unchecked, as are films of Sb, Bi and compounds.", "properties": {"work of adhesion": {"bar": "missed, with an error in a change of 1.30 J/m² where at most 0.45 was allowed, on 4 independent changes where 8 were needed", "least_change_taken_as_resolved": "1.5 J/m²"}}}, "warnings": ["This face's ending names its highest atoms, or an ionic crystal's highest cation, which needn't make up its whole outer plane."], "work_of_adhesion_J_per_m2": 1.03, "work_to_part_J_per_m2": 1.89, "work_to_part_before_sides_relax_J_per_m2": 2.16, "work_to_part_by_PET_MAD_J_per_m2": 1.66, "given_back_as_sides_relax_J_per_m2": {"film": 0.13, "ceramic": 0.15}, "contact_angle_degrees": 0, "metal_surface_energy_J_per_m2": 0.52, "ceramic_surface_energy_mean_of_both_faces_J_per_m2": 3.71, "first_layer_above_highest_ceramic_atom_angstrom": 2.31, "first_layer_to_nearest_ceramic_atom": {"In–N": {"least_angstrom": 2.31, "mean_angstrom": 2.75, "film_atoms": 6, "film_atoms_near_the_least": 2, "near_means_within_angstrom": 0.35}, "In–Ta": {"least_angstrom": 2.96, "mean_angstrom": 3.01, "film_atoms": 6, "film_atoms_near_the_least": 6, "near_means_within_angstrom": 0.35}}, "in_the_top_angstrom_of_a_cell_of_the_bare_face": "1 N and 1 Ta", "area_angstrom2": 56.2, "film_principal_strains": [0.0267, -0.0391], "angle_as_laid_between_film_shortest_in_plane_bond_and_face_shortest_repeat_degrees": 52.6, "k_mesh": [4, 3, 1], "crystals": ["TaN is indexed in P-6m2, with a = 2.930 Å, c = 2.880 Å, as DFT relaxed it. It started from the Crystallography Open Database's entry 1538016, which PET-MAD relaxed first."], "structure_relaxed_by_PET_MAD": {"cell_angstrom": [[5.153, -2.737, 0.0], [5.083, 8.212, 0.0], [0.0, 0.0, 29.543]], "elements": ["N", "N", "N", "N", "N", "Ta", "Ta", "Ta", "Ta", "Ta", "N", "N", "N", "N", "N", "Ta", "Ta", "Ta", "Ta", "Ta", "N", "N", "N", "N", "N", "Ta", "Ta", "Ta", "Ta", "Ta", "N", "N", "N", "N", "N", "Ta", "Ta", "Ta", "Ta", "Ta", "N", "N", "N", "N", "N", "Ta", "Ta", "Ta", "Ta", "Ta", "In", "In", "In", "In", "In", "In", "In", "In", "In", "In", "In", "In", "In", "In", "In", "In", "In", "In", "In", "In", "In", "In", "In", "In"], "positions_angstrom": [[4.07, 3.124, 13.252], [1.025, 0.392, 13.27], [5.131, 0.395, 13.26], [8.166, 3.131, 13.277], [7.136, 5.861, 13.286], [6.164, 3.93, 13.143], [3.163, 1.205, 13.155], [7.248, 1.206, 13.144], [5.153, 6.672, 13.145], [4.214, -1.521, 13.13], [5.17, 5.116, 11.518], [2.116, 2.376, 11.517], [6.216, 2.376, 11.515], [9.286, 5.112, 11.52], [3.166, -0.365, 11.52], [4.162, 3.16, 11.186], [1.112, 0.419, 11.194], [5.214, 0.426, 11.188], [8.27, 3.164, 11.203], [7.234, 5.893, 11.208], [3.156, 4.344, 9.59], [5.251, -1.135, 9.59], [4.202, 1.603, 9.587], [7.266, 4.343, 9.594], [6.225, 7.077, 9.594], [5.224, 5.13, 9.279], [2.16, 2.392, 9.279], [6.268, 2.392, 9.279], [9.332, 5.13, 9.279], [3.204, -0.345, 9.279], [5.274, 3.58, 7.664], [2.211, 0.843, 7.664], [6.319, 0.843, 7.664], [4.23, 6.318, 7.664], [8.338, 6.318, 7.664], [3.21, 4.36, 7.373], [5.299, -1.114, 7.373], [4.254, 1.623, 7.373], [7.318, 4.36, 7.373], [6.273, 7.097, 7.373], [3.295, 2.825, 5.837], [0.232, 0.087, 5.837], [4.34, 0.087, 5.837], [7.404, 2.825, 5.837], [6.359, 5.562, 5.837], [5.294, 3.588, 5.5], [2.231, 0.85, 5.5], [6.339, 0.85, 5.5], [4.25, 6.325, 5.5], [8.358, 6.325, 5.5], [7.972, -0.049, 15.827], [9.293, -2.944, 15.8], [10.084, 2.404, 15.652], [11.174, -0.456, 15.674], [6.172, -2.623, 15.593], [13.323, 2.14, 15.256], [4.141, -0.306, 18.71], [5.869, -3.057, 18.614], [5.962, 2.479, 18.651], [7.582, -0.302, 18.71], [7.569, 5.191, 18.275], [9.306, 2.443, 18.513], [6.585, -1.593, 21.344], [8.314, -4.33, 21.344], [8.279, 1.145, 21.344], [10.008, -1.593, 21.344], [9.973, 3.882, 21.344], [11.703, 1.145, 21.344], [6.406, 0.321, 24.043], [8.136, -2.416, 24.043], [8.1, 3.058, 24.043], [9.83, 0.321, 24.043], [4.712, -2.416, 24.043], [11.524, 3.058, 24.043]]}, "structure_relaxed_by_DFT": {"cell_angstrom": [[5.153, -2.737, 0.0], [5.083, 8.212, 0.0], [0.0, 0.0, 29.543]], "elements": ["N", "N", "N", "N", "N", "Ta", "Ta", "Ta", "Ta", "Ta", "N", "N", "N", "N", "N", "Ta", "Ta", "Ta", "Ta", "Ta", "N", "N", "N", "N", "N", "Ta", "Ta", "Ta", "Ta", "Ta", "N", "N", "N", "N", "N", "Ta", "Ta", "Ta", "Ta", "Ta", "N", "N", "N", "N", "N", "Ta", "Ta", "Ta", "Ta", "Ta", "In", "In", "In", "In", "In", "In", "In", "In", "In", "In", "In", "In", "In", "In", "In", "In", "In", "In", "In", "In", "In", "In", "In", "In"], "positions_angstrom": [[4.042, 3.113, 13.24], [1.005, 0.374, 13.274], [5.106, 0.385, 13.257], [8.139, 3.117, 13.262], [7.112, 5.847, 13.271], [6.175, 3.929, 13.123], [3.202, 1.222, 13.125], [7.272, 1.224, 13.123], [5.167, 6.668, 13.122], [4.235, -1.524, 13.104], [5.173, 5.117, 11.508], [2.12, 2.372, 11.511], [6.219, 2.377, 11.505], [9.291, 5.114, 11.506], [3.169, -0.362, 11.513], [4.16, 3.161, 11.176], [1.114, 0.419, 11.192], [5.217, 0.424, 11.181], [8.268, 3.162, 11.191], [7.232, 5.891, 11.198], [3.16, 4.345, 9.584], [5.255, -1.133, 9.587], [4.207, 1.605, 9.582], [7.269, 4.344, 9.588], [6.228, 7.081, 9.59], [5.224, 5.13, 9.279], [2.16, 2.392, 9.279], [6.268, 2.392, 9.279], [9.332, 5.13, 9.279], [3.204, -0.345, 9.279], [5.274, 3.58, 7.664], [2.211, 0.843, 7.664], [6.319, 0.843, 7.664], [4.23, 6.318, 7.664], [8.338, 6.318, 7.664], [3.21, 4.36, 7.373], [5.299, -1.114, 7.373], [4.254, 1.623, 7.373], [7.318, 4.36, 7.373], [6.273, 7.097, 7.373], [3.295, 2.825, 5.837], [0.232, 0.087, 5.837], [4.34, 0.087, 5.837], [7.404, 2.825, 5.837], [6.359, 5.562, 5.837], [5.294, 3.588, 5.5], [2.231, 0.85, 5.5], [6.339, 0.85, 5.5], [4.25, 6.325, 5.5], [8.358, 6.325, 5.5], [7.778, -0.078, 15.818], [9.196, -2.986, 15.812], [9.852, 2.294, 15.546], [10.975, -0.514, 15.542], [6.147, -2.656, 15.563], [13.278, 2.191, 15.221], [4.248, -0.399, 18.704], [5.924, -3.158, 18.594], [5.926, 2.422, 18.589], [7.645, -0.384, 18.696], [7.554, 5.128, 18.276], [9.274, 2.404, 18.498], [6.595, -1.566, 21.337], [8.324, -4.303, 21.337], [8.289, 1.172, 21.337], [10.018, -1.566, 21.337], [9.983, 3.909, 21.337], [11.712, 1.172, 21.337], [6.416, 0.348, 24.036], [8.145, -2.39, 24.036], [8.11, 3.085, 24.036], [9.84, 0.348, 24.036], [4.722, -2.39, 24.036], [11.534, 3.085, 24.036]]}, "work_of_adhesion_is_capped": "The calculated work to part is larger than the metal's own work of cohesion, so the work of adhesion is the latter. The work to part is the interface's, and a margin of under about 0.1 J/m² doesn't settle which would break first.", "run_times": ["search of a film's placings with PET-MAD (74 atoms): 67 s on 16 vCPUs (AMD EPYC).", "r²SCAN+rVV10 relaxation of a slab, 5 runs (24 to 74 atoms): 33 to 251 s each on 16 vCPUs (AMD EPYC, Intel Xeon)."]}